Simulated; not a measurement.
{"formula": "Ir2Sn3", "space_group": "C2/c", "property": "plasma frequency and Fermi velocity", "method": {"name": "r²SCAN", "program": "The DFT code and BoltzTraP2 26.3.1", "known_error": "In our tests on 28 metals, its plasma frequencies missed the measured ones by 13% in the median and were mostly too high, most of all in the magnets Fe and FeSn, at 1.7 and 2.6 times the measured."}, "notes": ["BoltzTraP2 interpolated the bands from 757 irreducible k-points. The sums over the Fermi surface are at 300 K, without spin–orbit coupling. The plasma frequency is Drude's, unscreened. All electrons are taken to have one mean free path λ, which isn't calculated. Correlations that make electrons heavier are left out."], "values": {"plasma_frequency_eV": 2.65, "rms_fermi_velocity_1e5_m_per_s": 4.12, "resistivity_times_mean_free_path_1e-16_ohm_m2": 32.3, "lowest_plasma_frequency_eV": 2.42, "highest_plasma_frequency_eV": 2.94, "resistivity_times_mean_free_path_along_best_axis_1e-16_ohm_m2": 27.0, "resistivity_times_mean_free_path_along_worst_axis_1e-16_ohm_m2": 37.7}, "structure": {"cell": {"a": 11.915, "b": 6.108, "c": 7.192, "beta": 123.71}, "sites": [["Ir", "8f", 0.0723, 0.234, 0.4964], ["Sn", "4e", 0, 0.6019, 0.25], ["Sn", "8f", 0.1849, 0.0933, 0.2755]], "relaxed_in": "r²SCAN", "starting_structure": "a calculated one from the Alexandria database"}, "ground_state": {"method": "r²SCAN", "program": "dft", "energy_above_hull_meV_per_atom": 42, "magnetic_order": "none"}, "notes_on_the_results": {"notes": ["The plasma frequency is 2.94 eV along [10−1], 2.57 along b and 2.42 at 22° from the normal to the ab plane, with a root mean square of 2.65. On their own k-mesh, these sums have 0.35 states per eV and atom at the Fermi level.", "The resistivity times λ is 27.0 × 10⁻¹⁶ Ω m² at 15° from [10−1], 34.0 along b and 37.7 at 17° from [101], with a harmonic mean of 32.3.", "The remaining notes are on the crystal's structure and ground state.", "Another structure of this formula, one from Alexandria in space group P6_3/mmc, lies 21 meV per atom below the crystal."]}, "run_times": {"this_property": ["r²SCAN single point with band energies, 5 runs (10 atoms, 240 k-points): from 8 s (bands at 112 k-points) to 24 s (bands at 757 k-points) on 16 vCPUs (AMD EPYC), summing to 85 s.", "BoltzTraP2, band interpolation and Boltzmann transport, 3 runs (10 atoms, 4 bands): from 3 s (112 irreducible k-points) to 5 s (757 irreducible k-points) on 4 vCPUs (Intel Xeon), summing to 12 s.", "Together these used 23 vCPU-minutes."]}}